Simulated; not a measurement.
{"property": "hyperfine couplings of a paramagnetic defect, as ESR and ENDOR would see them", "host": "θ-Al₂O₃", "formula": "Al2O3", "defect": "Ga on a site of Al next to Hf on a site of Al", "symbol": "Ga_Al–Hf_Al", "charge": 0, "spin_S": "1/2", "lies_on": "site 1 of Al's 2 kinds (4 O at a mean 1.77 Å in the crystal) and site 2 of Al's 2 kinds (6 O at a mean 1.93 Å in the crystal)", "method": "Every coupling is calculated by DFT, and not measured, in the plane-wave PAW program VASP 6.6.1 (a patched build), with the tensors as in Szász, Hornos, Marsman and Gali (Phys. Rev. B 88, 075202). Each is under its method's name: the screened hybrid HSE06; DD-PBE0, an unscreened hybrid with a share of 1/ε∞ = 0.332 of exact exchange (with ε∞ from r²SCAN in our DFT code); the meta-GGA r²SCAN; or the GGA PBEsol. With less exact exchange a trapped carrier tends to spread further. The cell has 190 sites, on r²SCAN's lattice from our DFT code, with the Γ point alone, a cutoff of 405 eV and the PAW files Al_GW, Ga_d_GW, Hf_sv and O. The starting structure and the spin came from an earlier search over sites, shapes and spins, in r²SCAN and HSE06 in our DFT code. HSE06 relaxed it at that spin, aiming at forces under 0.05 eV/Å. Each method was then made self-consistent at that one structure and spin, from HSE06's orbitals. The contact term includes VASP's perturbative term for the core's polarisation at O, which VASP finds with a GGA's potential in every method. It leaves out the frozen core's polarisation at Al, Ga and Hf. No quadrupole coupling is given for Hf, as the field gradient there depends too much on the PAW file or on spin–orbit coupling. The calculation is scalar-relativistic, with no spin–orbit coupling, and so has no g shift and no orbital term. It has no vibrations either. Nuclear spins, moments and abundances are from EasySpin's table, after Stone (IAEA INDC(NDS)-0658 and 0650).", "lab_check": "Couplings of a host's own d metal, or of a guest like it, with spin in its d shell are hardly checked, and may be as poor as those of other transition metals. For transition-metal guests' own nuclei, the method missed its check against 28 measured couplings: HSE06's median error in a coupling's size was 39%, with 8 within 30%. DD-PBE0's was 39%, r²SCAN's 51% and PBEsol's 48%. Even the 16 d³ and d⁵ ions of V to Fe, which have little orbital moment, were all too small in size in HSE06, by 30 to 57%. The 5 d⁷ and d⁸ ions of Co, Ni and Cu, whose orbital term is left out, were all too large, by 15 to 216%. For nuclei other than transition-metal guests' own, the method passed its check against 73 measured couplings of 45 centres: HSE06's median error in a coupling's size was 7%, with 65 within 30%. DD-PBE0's was 7%, r²SCAN's 10% and PBEsol's 19%. HSE06's median error in 16 measured quadrupole couplings' sizes was 8%, and 58 of 71 centres had the point group of their source's model. Signs weren't checked, and many of the measured values were read from abstracts or from others' tables. Another 8 measured centres have no finished calculation.", "known_error": "In tests in HSE06 on a few centres, the largest coupling of the atom with the most spin changed by up to 7% in a cell twice as large (5 centres, in SiC, AlN, Si₃N₄ and HfO₂), by up to 3% with a higher cutoff and finer grids (9 centres), and by under 1% when relaxed further (10). In the first two of those tests, weaker couplings changed by up to 11% and 6%. All of those were at the Γ point. For five more centres in smaller cells of InGaZnO₄, In₂O₃ and ZnO, three of them at a mean-value point, the higher cutoff and finer grids changed none by over 4%. In narrower gaps the spin reaches further, and the errors are larger: for Se⁺ in Si, in PBEsol, 512 sites on a mesh changed the nearest Si's coupling by about 20%, and a weaker one by over a factor of two. Each PAW file was tested on a few small radicals or free ions, against all-electron X2C in PySCF in the same functional, with the coupling's operator by our own code. Each isotope below has VASP's error in a for the worst test with s-like spin, and for the worst with pure p or d spin, whose a comes from polarisation alone, where there was such a test. Those errors are percentages of the all-electron HSE06 value, and a positive one lies on the side away from zero. With p or d spin, much of r²SCAN's and PBEsol's difference from HSE06 in a is this error in the core's treatment, so b and the atoms' spins compare the functionals more fairly. The field gradients weren't tested in that way. Quadrupole couplings of B, Zn, Ga, Ge and In may be somewhat off. Searching 61 defects again, with three times the random moves, found a lower state at 7 of their 183 stable charges (4%).", "definitions": "Couplings are for H = S·A·I, with the state's whole spin S, and include the sign of the isotope's magnetic moment. The isotropic part a is the contact term. The axial part b is half of the dipolar principal value of largest size, so an axial tensor has a + 2b along its axis and a − b across it. At g = 2, 28.0 MHz splits a line by 1 mT. Vzz is the electric field gradient's principal value of largest size, and η is |Vxx − Vyy|/|Vzz|. In the methods other than HSE06, b and Vzz are from the principal values whose axes lie nearest to HSE06's. An atom's spin is the net spin, in electrons, of all the space that is nearer to it than to any other atom, so a vacancy's is shared among its neighbours. The parts by angular momentum are those within its PAW sphere, which misses much of a diffuse orbital and can take in some of a neighbour's. Places are in Å from the defect's middle. They and the axes are in the Cartesian frame of the primitive cell below. A small v is a vacancy.", "notes": ["In the search this charge was never the lowest, at any Fermi level in the gap, so it would be seen only out of equilibrium, as after light or irradiation.", "Spin lies in the d shell of Hf. Except in high-spin d⁵ and octahedral d³, the missing orbital term can change its couplings by up to a factor of three, or even their sign.", "The quadrupole coupling of Al may be somewhat too small, through its PAW file."], "structure_in_HSE06": {"in_words": "One Ga lies on a 4-fold site of Al, with 4 O at 1.86 to 1.87 Å. One Hf lies on a 6-fold site of Al, with 6 O at 2.02 to 2.25 Å. Those two atoms are 2.93 Å apart.", "atoms_as_element_x_y_z_spin": ["Ga 0.06 0.67 1.30 0.17", "Hf -0.06 -0.67 -1.30 0.32", "O 1.05 2.22 1.60 0.00", "O -0.47 1.11 -0.43 0.10", "O -1.26 0.76 2.61 0.01", "O 1.16 -0.79 1.70 0.11", "O -0.36 -2.43 -0.33 0.07", "O 1.97 -0.69 -1.13 0.01", "O -1.96 -0.70 -2.16 0.00", "O 0.13 0.86 -2.92 0.01", "O 0.13 -2.24 -2.90 0.01"]}, "spin_on_all_atoms_by_element": {"HSE06": {"Al": 0.11, "Ga": 0.17, "Hf": 0.33, "O": 0.4}, "DD-PBE0": {"Al": 0.11, "Ga": 0.17, "Hf": 0.33, "O": 0.39}, "r²SCAN": {"Al": 0.11, "Ga": 0.17, "Hf": 0.32, "O": 0.41}, "PBEsol": {"Al": 0.13, "Ga": 0.16, "Hf": 0.28, "O": 0.43}}, "isotopes": {"⁶⁹Ga": {"I": "3/2", "γ/2π_MHz/T": 10.248, "Q_barn": 0.171, "natural_abundance_percent": 60.108, "tests_on_radicals": {"with s-like spin": {"all_electron_a_in_HSE06_MHz": 1783, "VASP's_error_percent": {"HSE06": -1, "r²SCAN": -3, "PBEsol": 0}}, "with pure p spin": {"all_electron_a_in_HSE06_MHz": -310, "VASP's_error_percent": {"HSE06": 22, "r²SCAN": 31, "PBEsol": 5}}, "VASP's_error_in_b_in_HSE06_percent": -2}}, "¹⁷⁷Hf": {"I": "7/2", "γ/2π_MHz/T": 1.728, "Q_barn": 3.37, "natural_abundance_percent": 18.6, "tests_on_radicals": {"with pure d spin": "none", "with s-like spin": {"all_electron_a_in_HSE06_MHz": 511, "VASP's_error_percent": {"HSE06": 10, "r²SCAN": 10, "PBEsol": 12}}, "VASP's_error_in_b_in_HSE06_percent": -7}}, "¹⁷O": {"I": "5/2", "γ/2π_MHz/T": -5.774, "Q_barn": -0.0256, "natural_abundance_percent": 0.038, "tests_on_radicals": {"with s-like spin": {"all_electron_a_in_HSE06_MHz": -275, "VASP's_error_percent": {"HSE06": 3, "r²SCAN": 15, "PBEsol": 6}}, "with pure p spin": {"all_electron_a_in_HSE06_MHz": -58.8, "VASP's_error_percent": {"HSE06": 5, "r²SCAN": 69, "PBEsol": 19}}, "VASP's_error_in_b_in_HSE06_percent": 2}}, "²⁷Al": {"I": "5/2", "γ/2π_MHz/T": 11.103, "Q_barn": 0.1466, "natural_abundance_percent": 100.0, "tests_on_radicals": {"with s-like spin": {"all_electron_a_in_HSE06_MHz": 640, "VASP's_error_percent": {"HSE06": -1, "r²SCAN": -5, "PBEsol": 0}}, "with pure p spin": {"all_electron_a_in_HSE06_MHz": -118, "VASP's_error_percent": {"HSE06": 4, "r²SCAN": 11, "PBEsol": -4}}, "VASP's_error_in_b_in_HSE06_percent": 0}}}, "about_the_shells": "No symmetry was imposed on the runs. The approximate point group has those of the crystal's operations that keep the nearby atoms within 0.07 Å (0.2 Å in a flexible network, if its bonds match), and the main spins and their couplings within 15%, in HSE06 or on a mesh if one was run. Spins and tensors are averaged over it, since the supercell and its k-point often have less symmetry than the defect. Where they split like nuclei by more than that, the group found is too low. A shell is the nuclei of one element that lie about as far from the defect's middle and whose principal values match within about 5% of the largest, by symmetry or by chance. Its values are their mean, and its place, neighbours and axis are those of one of them. Only the defect's own atoms, those with the most spin and the most strongly coupled are given, and none that lies nearly as close to the defect's image in the next cell. The values are for one frozen structure, whose spin can be gathered on fewer atoms than ESR finds. A real centre that hops or tunnels between like distortions shows their average, and one on another of the host's sites may differ.", "approximate_point_group": "C1", "shells": [{"nucleus": "⁶⁹Ga", "count": 1, "role": "the defect's own", "place_Å": "0.06 0.67 1.30", "from_the_nearest_atom_with_the_most_spin_Å": 2.93, "neighbours": "4 O at 1.86 to 1.87 Å", "spin_on_each_atom": {"HSE06": 0.166, "DD-PBE0": 0.165, "r²SCAN": 0.167, "PBEsol": 0.161}, "spin_in_its_sphere_in_HSE06": {"s": 0.029, "p": 0.031, "d": 0.021}, "isotropic_a_MHz": {"HSE06": 588, "DD-PBE0": 545, "r²SCAN": 659, "PBEsol": 752}, "axial_b_MHz": {"HSE06": 28.3, "DD-PBE0": 28.8, "r²SCAN": 28.9, "PBEsol": 25.3}, "principal_values_in_HSE06_MHz": [645, 562, 558], "axis_of_b_in_HSE06": "0.29 0.87 0.41", "quadrupole_coupling_eQVzz/h_MHz": {"HSE06": 15.5, "DD-PBE0": 15.7, "r²SCAN": 15.5, "PBEsol": 14.6}, "η_in_HSE06": 0.59}, {"nucleus": "¹⁷⁷Hf", "count": 1, "role": "the defect's own and the one with the most spin in HSE06", "place_Å": "-0.06 -0.67 -1.30", "neighbours": "6 O at 2.02 to 2.25 Å", "spin_on_each_atom": {"HSE06": 0.325, "DD-PBE0": 0.332, "r²SCAN": 0.315, "PBEsol": 0.28}, "spin_in_its_sphere_in_HSE06": {"s": 0.007, "p": 0.006, "d": 0.239}, "isotropic_a_MHz": {"HSE06": 214, "DD-PBE0": 215, "r²SCAN": 205, "PBEsol": 214}, "axial_b_MHz": {"HSE06": 9.32, "DD-PBE0": 9.39, "r²SCAN": 7.73, "PBEsol": 9.33}, "principal_values_in_HSE06_MHz": [233, 213, 197]}, {"nucleus": "¹⁷O", "count": 1, "place_Å": "1.16 -0.79 1.70", "from_the_nearest_atom_with_the_most_spin_Å": 3.24, "neighbours": "2 Al at 1.76 to 1.80 Å and 1 Ga at 1.87 Å", "spin_on_each_atom": {"HSE06": 0.113, "DD-PBE0": 0.113, "r²SCAN": 0.116, "PBEsol": 0.113}, "spin_in_its_sphere_in_HSE06": {"s": 0.016, "p": 0.072}, "isotropic_a_MHz": {"HSE06": -145, "DD-PBE0": -145, "r²SCAN": -151, "PBEsol": -148}, "core's_part_of_a_in_HSE06_MHz": 10.5, "axial_b_MHz": {"HSE06": -15.9, "DD-PBE0": -16.0, "r²SCAN": -16.5, "PBEsol": -15.3}, "principal_values_in_HSE06_MHz": [-177, -129, -129], "axis_of_b_in_HSE06": "0.67 -0.32 0.67", "quadrupole_coupling_eQVzz/h_MHz": {"HSE06": 4.27, "DD-PBE0": 4.29, "r²SCAN": 4.1, "PBEsol": 4.03}, "η_in_HSE06": 0.45}, {"nucleus": "¹⁷O", "count": 1, "place_Å": "-0.47 1.11 -0.43", "from_the_nearest_atom_with_the_most_spin_Å": 2.02, "neighbours": "1 Al at 1.79 Å, 1 Ga at 1.87 Å and 1 Hf at 2.02 Å", "spin_on_each_atom": {"HSE06": 0.104, "DD-PBE0": 0.105, "r²SCAN": 0.107, "PBEsol": 0.102}, "spin_in_its_sphere_in_HSE06": {"s": 0.008, "p": 0.061}, "isotropic_a_MHz": {"HSE06": -71.8, "DD-PBE0": -72.2, "r²SCAN": -79.6, "PBEsol": -73.4}, "core's_part_of_a_in_HSE06_MHz": 9.97, "axial_b_MHz": {"HSE06": -14.6, "DD-PBE0": -14.7, "r²SCAN": -15.0, "PBEsol": -13.9}, "principal_values_in_HSE06_MHz": [-101, -57.7, -56.7], "axis_of_b_in_HSE06": "0.09 -0.45 0.89", "quadrupole_coupling_eQVzz/h_MHz": {"HSE06": -2.39, "DD-PBE0": -2.38, "r²SCAN": -2.29, "PBEsol": -2.42}, "η_in_HSE06": 0.17}, {"nucleus": "²⁷Al", "count": 1, "place_Å": "0.01 2.37 -1.61", "from_the_nearest_atom_with_the_most_spin_Å": 3.06, "neighbours": "6 O at 1.79 to 2.01 Å", "spin_on_each_atom": {"HSE06": 0.011, "DD-PBE0": 0.011, "r²SCAN": 0.011, "PBEsol": 0.013}, "spin_in_its_sphere_in_HSE06": {"s": 0.007, "p": 0.004, "d": 0.002}, "isotropic_a_MHz": {"HSE06": 63.7, "DD-PBE0": 60.1, "r²SCAN": 65.0, "PBEsol": 78.3}, "axial_b_MHz": {"HSE06": 2.32, "DD-PBE0": 2.32, "r²SCAN": 2.35, "PBEsol": 2.24}, "principal_values_in_HSE06_MHz": [68.4, 61.5, 61.3], "axis_of_b_in_HSE06": "0.32 0.84 -0.45", "quadrupole_coupling_eQVzz/h_MHz": {"HSE06": -6.93, "DD-PBE0": -7.03, "r²SCAN": -6.64, "PBEsol": -6.52}, "η_in_HSE06": 0.34}, {"nucleus": "²⁷Al", "count": 1, "place_Å": "0.01 -3.72 -1.57", "from_the_nearest_atom_with_the_most_spin_Å": 3.06, "neighbours": "6 O at 1.83 to 2.00 Å", "spin_on_each_atom": {"HSE06": 0.008, "DD-PBE0": 0.008, "r²SCAN": 0.009, "PBEsol": 0.009}, "spin_in_its_sphere_in_HSE06": {"s": 0.005, "p": 0.003, "d": 0.001}, "isotropic_a_MHz": {"HSE06": 49.3, "DD-PBE0": 46.4, "r²SCAN": 50.2, "PBEsol": 60.6}, "axial_b_MHz": {"HSE06": 1.51, "DD-PBE0": 1.53, "r²SCAN": 1.51, "PBEsol": 1.38}, "principal_values_in_HSE06_MHz": [52.3, 47.9, 47.7], "axis_of_b_in_HSE06": "-0.21 0.83 0.51", "quadrupole_coupling_eQVzz/h_MHz": {"HSE06": -4.0, "DD-PBE0": -4.06, "r²SCAN": -3.79, "PBEsol": -3.7}, "η_in_HSE06": 0.53}, {"nucleus": "¹⁷O", "count": 1, "place_Å": "-0.36 -2.43 -0.33", "from_the_nearest_atom_with_the_most_spin_Å": 2.03, "neighbours": "2 Al at 1.77 to 1.83 Å and 1 Hf at 2.03 Å", "spin_on_each_atom": {"HSE06": 0.068, "DD-PBE0": 0.069, "r²SCAN": 0.068, "PBEsol": 0.063}, "spin_in_its_sphere_in_HSE06": {"s": 0.003, "p": 0.025}, "isotropic_a_MHz": {"HSE06": -27.2, "DD-PBE0": -27.5, "r²SCAN": -32.3, "PBEsol": -27.6}, "core's_part_of_a_in_HSE06_MHz": 4.18, "axial_b_MHz": {"HSE06": -7.12, "DD-PBE0": -7.29, "r²SCAN": -7.2, "PBEsol": -6.36}, "principal_values_in_HSE06_MHz": [-41.4, -20.3, -19.8], "axis_of_b_in_HSE06": "-0.05 0.60 0.80", "quadrupole_coupling_eQVzz/h_MHz": {"HSE06": -1.5, "DD-PBE0": -1.5, "r²SCAN": -1.4, "PBEsol": -1.44}, "η_in_HSE06": 0.38}, {"nucleus": "²⁷Al", "count": 1, "place_Å": "2.94 -0.70 1.95", "from_the_nearest_atom_with_the_most_spin_Å": 4.42, "neighbours": "6 O at 1.80 to 2.01 Å", "spin_on_each_atom": {"HSE06": 0.008, "DD-PBE0": 0.007, "r²SCAN": 0.008, "PBEsol": 0.009}, "spin_in_its_sphere_in_HSE06": {"s": 0.004, "p": 0.003, "d": 0.001}, "isotropic_a_MHz": {"HSE06": 33.0, "DD-PBE0": 30.3, "r²SCAN": 34.9, "PBEsol": 43.8}, "axial_b_MHz": {"HSE06": 1.8, "DD-PBE0": 1.78, "r²SCAN": 1.85, "PBEsol": 1.79}, "principal_values_in_HSE06_MHz": [36.6, 31.3, 31.1], "axis_of_b_in_HSE06": "0.99 0.14 -0.05", "quadrupole_coupling_eQVzz/h_MHz": {"HSE06": -6.95, "DD-PBE0": -7.0, "r²SCAN": -6.71, "PBEsol": -6.71}, "η_in_HSE06": 0.62}], "agreement_between_methods": {"about": "Each is against HSE06. The overlap is 1 − Σ|s − s′|/Σ(|s| + |s′|) over all atoms, and is 1 where their spins are the same. The counts and the mean are over the shells above that have a principal value of 5 MHz or more in HSE06, and the mean is of the changes' sizes, in the principal value whose axis lies nearest to that of HSE06's largest.", "DD-PBE0": {"overlap_of_the_atoms'_spins": 0.99, "shells_with_the_same_sign_of_a": "8 of 8", "same_strongest_shell": true, "mean_change_in_the_largest_principal_value_percent": 3}, "r²SCAN": {"overlap_of_the_atoms'_spins": 0.98, "shells_with_the_same_sign_of_a": "8 of 8", "same_strongest_shell": true, "mean_change_in_the_largest_principal_value_percent": 6}, "PBEsol": {"overlap_of_the_atoms'_spins": 0.94, "shells_with_the_same_sign_of_a": "8 of 8", "same_strongest_shell": true, "mean_change_in_the_largest_principal_value_percent": 12}}, "host_crystal": {"space_group": "C2/m", "primitive_cell_Å": ["0.0000 2.9100 0.0000", "-1.3533 0.0000 5.4554", "5.9045 -1.4550 -0.0128"], "supercell_matrix": [[4, -1, 0], [1, -1, -2], [3, 2, 1]], "nearest_image_Å": 12.9}, "run_times": ["a rough start in PBEsol or PBEsol+U, an HSE06 relaxation, and the couplings in HSE06 and then in the three other methods, in VASP (190 atoms): 7,600 s on 16 vCPUs (AMD EPYC)."]}